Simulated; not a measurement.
{"formula": "Sr2Pd6SiP", "space_group": "R-3m", "property": "electric field gradients and quadrupole couplings", "method": {"name": "r²SCAN", "program": "dft", "known_error": "In our tests on 74 crystals, 83 quadrupole couplings of various elements lay typically 10% from the measured ones, and within 25% four times in five, though small ones can be far off."}, "notes": ["The gradients are for atoms at rest. Vzz is the tensor's principal value of largest size. A coupling is the size of eQVzz/h, for the isotope's tabulated quadrupole moment Q (Stone, IAEA, INDC(NDS)-0833, 2021)."], "caution": "Some of these results are doubtful; see the notes after them.", "values": {"sites": {"Sr": {"Vzz_1e21_V_per_m2": -1.91, "asymmetry": 0.0, "Vzz_axis": "along c (towards a neighbouring P)", "isotope": "87Sr", "quadrupole_coupling_size_MHz": 14.1, "highest_NQR_line_MHz": 2.34}, "Pd": {"Vzz_1e21_V_per_m2": null}, "Si": {"Vzz_1e21_V_per_m2": -6.12, "asymmetry": 0.0}, "P": {"Vzz_1e21_V_per_m2": 2.47, "asymmetry": 0.0}}}, "structure": {"cell": {"a": 6.478, "c": 16.295}, "sites": [["Sr", "6c", 0, 0, 0.2826], ["Pd", "18h", 0.1418, 0.8582, 0.11], ["Si", "3a", 0, 0, 0], ["P", "3b", 0, 0, 0.5]], "relaxed_in": "r²SCAN", "starting_structure": "a calculated one from the Alexandria database"}, "ground_state": {"method": "r²SCAN", "program": "dft", "energy_above_hull_meV_per_atom": 31, "magnetic_order": "none"}, "notes_on_the_results": {"notes": ["In 10²¹ V/m², Vzz comes out as −9.41 (asymmetry 0.70) at Pd. That isn't given as a value, since it's what is left of large parts that cancel, on which our codes have disagreed.", "At Si and P, a coarser mesh of k-points may change the gradient by up to a quarter, or by 0.04 × 10²¹ V/m² where it is small."]}, "run_times": {"this_property": ["r²SCAN single point with electric field gradients, 2 runs (10 atoms): 9 s (1,024 k-points) and 13 s (13×13×13 k-mesh) on 16 vCPUs (AMD EPYC)."]}}